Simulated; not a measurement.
{"formula": "Ni12Al3Si", "space_group": "P4/mmm", "property": "Bader charges", "method": {"name": "r²SCAN, with Bader's analysis of the density", "program": "our DFT code", "known_error": "In our tests on over 100 crystals, our DFT code's and VASP's mean charges of an element differed by 0.01 e in the median, and by about 0.3 e at most, in perchlorates, where our DFT code's match a calculation with all the electrons."}, "notes": ["Sites are numbered by element in the order of the structure's list, and are given only where an element's atoms differ by 0.05 e or more.", "A Bader charge is not an oxidation state: in a salt it's usually smaller, and in an alloy it also counts how the atoms share the space.", "Our own script averages the atoms' charges, and gives any maximum of the density on a bond between two like atoms of a non-metal or metalloid to those atoms.", "Electrons between the atoms, as in an electride, count as an atom's unless the density has a maximum there."], "caution": "The crystal's structure or ground state is in some doubt; see the notes after the results.", "structure": {"cell": {"a": 3.511, "c": 14.048}, "sites": [["Ni", "1a", 0, 0, 0], ["Ni", "1b", 0, 0, 0.5], ["Ni", "2g", 0, 0, 0.2532], ["Ni", "4i", 0, 0.5, 0.1261], ["Ni", "4i", 0, 0.5, 0.3797], ["Al", "1c", 0.5, 0.5, 0], ["Al", "2h", 0.5, 0.5, 0.2518], ["Si", "1d", 0.5, 0.5, 0.5]], "relaxed_in": "r²SCAN", "starting_structure": "a calculated one from the Alexandria database"}, "values": {"mean_charges_e": {"Ni": -0.55, "Al": 2.05, "Si": 0.45}, "charges_of_unlike_sites_e": {"Ni1": -0.7, "Ni2": -0.13, "Ni3": -0.71, "Ni4": -0.68, "Ni5": -0.41}, "mean_basin_volumes_Å3": {"Ni": 12.3, "Al": 5.0, "Si": 10.7}}, "ground_state": {"method": "r²SCAN", "program": "our DFT code", "energy_above_hull_meV_per_atom": 2, "magnetic_order": "ferromagnetic"}, "notes_on_the_results": {"notes": ["The remaining notes are on the crystal's structure and ground state.", "DFT often gives a metal weak moments that the real one lacks, so this one's may not be real."]}, "run_times": {"this_property": ["Our DFT code, r²SCAN single point with Bader charges (16 atoms, 1,200 k-points, spin-polarised): 85 s on 16 vCPUs (AMD EPYC)."]}}